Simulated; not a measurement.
{"formula": "CaNi2O4", "space_group": "Pbcm", "property": "refractive index and optical absorption", "method": {"name": "r²SCAN+U by independent particles, moved to HSE06's gap, without excitons, local fields, phonons or spin–orbit coupling", "program": "dft", "known_error": "We have no test on magnets, and in our tests on 54 other crystals with direct gaps over 1.2 eV, it missed the refractive index measured below the gap by 3% on average."}, "notes": ["HSE06 can hold up moments and open a false gap in a compound that is really a metal, as many with one d electron or a mixed valence are.", "The onsets share the error of HSE06's gap. In our tests on 44 magnetic insulators of 3d metals, HSE06 missed the measured gap, mostly an edge of absorption, by 0.7 eV on average, and was usually too wide.", "The remaining notes are on the crystal's structure and ground state.", "In our tests on oxides, the gap in r²SCAN with a U missed measured ones by 0.5 eV on average, and was about as often too wide as too narrow.", "r²SCAN+U can choose the wrong magnetic order, or give one to a crystal that really has none."], "caution": "Some of these results are doubtful; see the notes after them.", "values": {"refractive_index_at_long_wavelengths": 2.72, "electronic_permittivity": 7.37, "refractive_index_at_589_nm": 3.31, "refractive_index_at_589_nm_by_polarisation": {"along a": 2.98, "along b": 3.09, "along c": 3.83}, "birefringence_at_long_wavelengths": 0.142, "birefringence_at_589_nm": 0.845, "abbe_number": null, "onset_of_direct_absorption_at_1_per_μm_eV": 1.77, "onset_above_band_gap_eV": 0.16, "onset_of_direct_absorption_at_10_per_μm_eV": 1.95, "direct_absorption_at_589_nm_per_μm": 12, "efficiency_of_an_ideal_solar_cell_0.5_μm_thick_by_direct_absorption_percent": 24.8}, "structure": {"cell": {"a": 3.079, "b": 9.678, "c": 9.485}, "sites": [["Ca", "4d", 0.2094, 0.1465, 0.25], ["Ni", "8e", 0.269, 0.6091, 0.5691], ["O", "4c", 0.1241, 0.25, 0], ["O", "4d", 0.2899, 0.8139, 0.25], ["O", "8e", 0.2793, 0.5205, 0.1063]], "relaxed_in": "r²SCAN+U (U = 2.4 eV on Ni)", "starting_structure": "a calculated one from the Materials Project"}, "ground_state": {"method": "r²SCAN+U", "program": "dft", "energy_above_hull_meV_per_atom": 29, "magnetic_order": "ferromagnetic"}, "notes_on_the_results": {"notes": ["Every transition is moved up by 1.23 eV, which makes the least direct gap 1.75 eV, as in HSE06. The band gap in HSE06 is 1.61 eV, and without phonons nothing is absorbed between the two.", "The transition across r²SCAN+U's least direct gap, at Γ, is weak: its Kane energy 2|p|²/m is 0.19 eV, as a mean over polarisations (0.18 along a, 0.39 along b and 0.00 along c). That is summed over the 2 transitions within about 0.03 eV of the lowest. The first transition at that point whose mean Kane energy is 1 eV or more lies 1.72 eV higher.", "Some polarisation reaches 1 per μm at 1.75 eV, and at 1.93 eV all of them do, a spread of 0.18 eV. By axis, it is first reached at 1.76 eV along a, 1.75 eV along b and 1.93 eV along c.", "Up to 9 eV, the mean ε₂, smoothed by 0.1 eV, has peaks of 6.0 at 2.9 eV, 9.0 at 4.0 eV and 2.1 at 8.1 eV.", "Light of 589 nm lies above the direct gap, so the index there is the real part of a complex one, which we haven't tested and which can change fast with the wavelength. The mean index doesn't rise from 656 nm to 486, where it is 3.42 and 3.09, so it has no Abbe number.", "Sunlight (AM1.5G) offers 25.2 mA/cm² above the band gap of 1.61 eV, of which a film 500 nm thick on a mirror, with no reflection at its front, absorbs 20.6 by direct transitions. With only the radiative loss of a perfect absorber with that gap, a film's efficiency would be 24.8%. That is as uncertain as the absorption near the edge.", "The shift exceeds the gap that it corrects, so the strength of the absorption near the edge is uncertain. Where that absorption is strong, the index is uncertain too, even at long wavelengths. In a magnet one shift for all transitions is crude, and those within an ion's own shell, which colour many such crystals, are missing.", "The remaining notes are on the crystal's structure and ground state.", "Another structure of this formula, one from the Materials Project in space group Pnma, lies 19 meV per atom below the crystal."]}, "run_times": {"this_property": ["HSE06 single point with band energies (28 atoms, 32 k-points, bands at 1 k-point, spin-polarised): 90 s on 16 vCPUs (AMD EPYC).", "r²SCAN+U single point with independent-particle optics (28 atoms, 128 k-points, 32-point k-mesh for the optics, 273 bands, k·p interpolation between the k-points, spin-polarised): 2.0 min on 16 vCPUs (AMD EPYC).", "r²SCAN+U single point with independent-particle optics (28 atoms, 128 k-points, 1 k-point for the optics, 94 empty bands, spin-polarised): 1.8 min on 16 vCPUs (AMD EPYC).", "Together these used 84 vCPU-minutes."]}}